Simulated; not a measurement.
{"formula": "Cs2LaUS4", "space_group": "P2/m", "property": "band gap", "method": {"name": "HSE06, without phonons or spin–orbit coupling", "program": "dft", "known_error": "We have no test on such magnets, and in our tests on four magnetic dioxides of actinides HSE06 missed the measured gap by 0.3 eV on average."}, "notes": ["HSE06 with spin–orbit coupling isn't set up here for magnets.", "Spin–orbit coupling, which is left out, splits a partly filled f shell, and may change this gap markedly.", "Coordinates of k are in the reciprocal axes of the conventional cell.", "The remaining notes are on the crystal's structure and ground state.", "A partly filled 5f shell has several states in r²SCAN, and a calculation can end in one that is up to 0.1 eV per atom above the lowest, with another gap and another ranking of the magnetic orders.", "The ground state's moments on uranium are the spins alone, without the orbital moments that spin–orbit coupling brings. The real moments on uranium, and their order, may be quite different, or they may vanish.", "r²SCAN puts the filled 5f levels of uranium too high and the empty ones too low, which can close a gap, and then makes its magnetic order unreliable.", "r²SCAN+rVV10 can give a metal moments that are too large, or that the real one lacks, and can choose the wrong order."], "caution": "The crystal's structure or ground state is in some doubt; see the notes after the results.", "values": {"band_gap_eV": 0.7, "gap_type": "direct", "valence_top_at": "zone-boundary point k = (0.5, 0.5, −0.5)", "conduction_bottom_at": "zone-boundary point k = (0.5, 0.5, −0.5)", "least_direct_gap_eV": 0.7, "band_gap_with_spin_orbit_eV": null}, "structure": {"cell": {"a": 7.355, "b": 4.244, "c": 8.4, "beta": 107.02}, "sites": [["Cs", "1a", 0, 0, 0], ["Cs", "1e", 0.5, 0.5, 0], ["La", "1f", 0, 0.5, 0.5], ["U", "1g", 0.5, 0, 0.5], ["S", "2m", 0.2361, 0, 0.6892], ["S", "2n", 0.2781, 0.5, 0.3136]], "relaxed_in": "r²SCAN+rVV10", "starting_structure": "a calculated one from the Alexandria database"}, "ground_state": {"method": "r²SCAN+rVV10", "program": "dft", "energy_above_hull_meV_per_atom": 4, "band_gap_eV": 0.0, "band_gap_with_spin_orbit_eV": 0.0, "magnetic_order": "ferromagnetic", "kind_of_order_is_decided_in_this_method": false}, "notes_on_the_results": {"notes": ["Both edges belong to the majority spin.", "The structure was relaxed as a metal's, since r²SCAN+rVV10 leaves it no gap.", "The remaining notes are on the crystal's structure and ground state.", "The magnetic order is undecided, since the lowest states are too close to rank with confidence.", "The ground state's bands, in r²SCAN+rVV10, touch or overlap only slightly, and that functional can close a real gap.", "Spin–orbit coupling takes the ground state's density of states at the Fermi level from 0.07 to 0.12 per eV per atom."]}, "run_times": {"this_property": ["HSE06 single point with band energies, 3 runs (8 atoms, 72 k-points, spin-polarised): from 18 min to 25 min (both of those: bands at 7 k-points) on 16 vCPUs (Intel Xeon), summing to 67 min.", "PBEsol+U single point, 2 runs (8 atoms, 12 k-points, spin-polarised): 15 s to 2.5 min each on 4 vCPUs (Intel Xeon).", "PBEsol+U search for the lowest filling of the orbitals (8 atoms, 12 k-points, spin-polarised, light settings): 1.7 min on 4 vCPUs (Intel Xeon).", "Together these used 18 vCPU-hours."]}}